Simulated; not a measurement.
{"material": "amorphous Al₀.₇Y₀.₃O₁.₅ on SiGe", "family": "amorphous insulators on silicon, germanium and other cubic channels", "design": {"channel": "SiGe", "host": "Al", "guest": "Y", "share": 0.3, "nitrogen": 0}, "what": "one cell of amorphous Al₀.₇Y₀.₃O₁.₅", "formula": "Al32Y14O69", "method": "Quenched from the melt with the learned potential PET-MAD, which also gave the vibrations, and relaxed with its cell in r²SCAN (our DFT code). The gap with vibrations is from one snapshot, so its difference from the gap at rest is noisy. A gap is at Γ. It passes over one filled level for every 20 anions, and up to as many empty ones that are spread over fewer than ten atoms. Our DFT code is version 0.2.0, and VASP is version 6.6.1, in our patched build r10. PET-MAD gives forces in two ways, as the gradient of its energy and by a quicker direct prediction, which needn't agree with it. This cell was quenched with the gradient, and the glasses in the method's own check against measurements with the direct forces. The optical permittivity is from r²SCAN in VASP.", "check_against_measurements": {"summary": "This method failed its check, against internal photoemission from one group on 12 channels and photoemission from seven groups on silicon. Between channels, a change in the insulator's conduction edge over the channel's valence edge was 0.68 eV off (root mean square), where 0.5 was allowed and predicting no change gives 0.70. A change of insulator was 0.69 eV off for electrons, against 0.64, and 0.87 for holes, against 0.92. Without silica, both were about twice as far off as predicting no change. Against internal photoemission, the conduction edges of insulators other than silica lay 0.5 eV too low on silicon, on average, and 0.5 eV too high on germanium. Barriers for holes were 0.7 eV too high on average, and Al₂O₃'s and HfO₂'s on silicon 0.9 to 2.3 eV too high. Nine of the alloy channels weren't compared, SiGe among them. The channel's gap, which the barrier for electrons subtracts, is unchecked, as are the density, the permittivity and the bonds.", "properties": {}}, "caveats": ["By our own rule, a cell is partly crystallised if its cations' strongest Bragg peak is over half a perfect crystal's. Glassy ones have 0.15 to 0.4 of it, and some lie between.", "The hybrid's gaps of these glasses can miss those of real films by about 2 eV either way. Silica's is 9.9 eV against a measured 8.9 (Afanas'ev and Stesmans, 2000)."], "quench_ps": 13.8, "partly_crystallised": false, "density_g_cm3": 3.718, "optical_permittivity_zz": 3.104, "gap_ev": {"r2scan": 4.515, "hse06": 5.541, "dielectric_dependent_pbe0": 6.968, "dielectric_dependent_pbe0_with_vibrations": 6.645}, "cations": {"Al": {"anions_around": 4.344, "median_bond_angstrom": 1.777}, "Y": {"anions_around": 6.857, "median_bond_angstrom": 2.331}}, "largest_force_left_ev_angstrom": 0.048, "structure_from_learned_potential": {"lattice_angstrom": [[11.289, 0.0, 0.0], [0.0, 11.289, 0.0], [0.0, 0.0, 11.289]], "sites_fractional": [["O", 0.9924, 0.2675, 0.911], ["Y", 0.6696, 0.686, 0.1543], ["Y", 0.372, 0.7629, 0.0098], ["O", 0.2621, 0.3845, 0.1604], ["O", 0.7671, 0.1886, 0.5129], ["O", 0.9886, 0.2693, 0.1711], ["O", 0.5162, 0.054, 0.5873], ["Al", 0.2291, 0.5358, 0.1193], ["O", 0.7618, 0.8942, 0.9487], ["O", 0.992, 0.0279, 0.2998], ["O", 0.0907, 0.565, 0.4695], ["O", 0.8184, 0.079, 0.1029], ["O", 0.7998, 0.5572, 0.7587], ["O", 0.8464, 0.9286, 0.442], ["O", 0.1227, 0.1815, 0.7164], ["Al", 0.7122, 0.5087, 0.6292], ["Y", 0.4384, 0.9442, 0.7361], ["O", 0.2567, 0.8958, 0.6233], ["O", 0.3692, 0.8543, 0.1778], ["Y", 0.3909, 0.7128, 0.3103], ["Al", 0.8908, 0.0859, 0.4445], ["Al", 0.1153, 0.6859, 0.3755], ["Al", 0.8101, 0.5559, 0.418], ["Y", 0.6446, 0.3669, 0.0648], ["Al", 0.6036, 0.3454, 0.8066], ["O", 0.4598, 0.2865, 0.7736], ["Al", 0.3131, 0.0251, 0.9545], ["Al", 0.5675, 0.9624, 0.4699], ["Al", 0.0712, 0.3308, 0.7782], ["O", 0.8716, 0.0779, 0.795], ["O", 0.1385, 0.6859, 0.7419], ["O", 0.8097, 0.1375, 0.3106], ["O", 0.2308, 0.7771, 0.4107], ["O", 0.0622, 0.9281, 0.7823], ["O", 0.5772, 0.7651, 0.0054], ["Al", 0.6016, 0.701, 0.4813], ["O", 0.5895, 0.9996, 0.116], ["O", 0.3116, 0.2648, 0.598], ["O", 0.6544, 0.5427, 0.4483], ["Y", 0.0425, 0.413, 0.3054], ["O", 0.9083, 0.2979, 0.7101], ["Al", 0.6864, 0.088, 0.1935], ["O", 0.4555, 0.329, 0.0204], ["O", 0.002, 0.7892, 0.5835], ["Al", 0.8556, 0.9336, 0.062], ["O", 0.4627, 0.7483, 0.7822], ["O", 0.6025, 0.0642, 0.3499], ["O", 0.3731, 0.5234, 0.6959], ["Al", 0.563, 0.4591, 0.3478], ["Al", 0.2859, 0.9096, 0.4698], ["Al", 0.857, 0.5264, 0.9033], ["Al", 0.2904, 0.226, 0.7545], ["O", 0.8298, 0.8354, 0.1841], ["O", 0.9765, 0.2642, 0.4421], ["O", 0.8366, 0.4087, 0.0045], ["Al", 0.928, 0.1327, 0.2039], ["O", 0.653, 0.2393, 0.2063], ["Al", 0.7708, 0.9579, 0.8032], ["Al", 0.8376, 0.8231, 0.5617], ["O", 0.5859, 0.4796, 0.8873], ["O", 0.2033, 0.3451, 0.397], ["Y", 0.5093, 0.245, 0.5844], ["Y", 0.9701, 0.66, 0.1405], ["O", 0.2249, 0.3391, 0.8418], ["O", 0.2519, 0.0468, 0.4063], ["Al", 0.3262, 0.3609, 0.3052], ["Al", 0.3536, 0.2596, 0.1086], ["O", 0.6478, 0.3714, 0.6606], ["O", 0.0996, 0.4234, 0.6524], ["O", 0.6149, 0.6308, 0.6509], ["O", 0.007, 0.5112, 0.8503], ["O", 0.5841, 0.32, 0.4182], ["Y", 0.6709, 0.7078, 0.8305], ["O", 0.0581, 0.4816, 0.092], ["Al", 0.92, 0.888, 0.3098], ["O", 0.3081, 0.1163, 0.0767], ["Y", 0.3814, 0.4504, 0.881], ["O", 0.651, 0.8442, 0.527], ["O", 0.3213, 0.0863, 0.8118], ["Y", 0.4063, 0.0273, 0.2491], ["O", 0.0028, 0.7618, 0.3074], ["O", 0.0016, 0.956, 0.0363], ["O", 0.9923, 0.0655, 0.5657], ["Y", 0.1532, 0.1777, 0.5027], ["O", 0.8225, 0.6743, 0.5144], ["Al", 0.9799, 0.3554, 0.0401], ["O", 0.2445, 0.5778, 0.959], ["O", 0.3958, 0.2322, 0.2587], ["Al", 0.8725, 0.2985, 0.5584], ["O", 0.4072, 0.4769, 0.3685], ["Al", 0.5938, 0.9287, 0.976], ["O", 0.1525, 0.5995, 0.246], ["O", 0.4422, 0.942, 0.9427], ["O", 0.8828, 0.5382, 0.2853], ["O", 0.5886, 0.7231, 0.3212], ["O", 0.3674, 0.6141, 0.1404], ["Al", 0.68, 0.209, 0.37], ["Al", 0.0143, 0.0655, 0.719], ["Al", 0.8517, 0.23, 0.8403], ["Al", 0.1164, 0.6187, 0.8807], ["O", 0.0518, 0.7277, 0.9716], ["Al", 0.0806, 0.8786, 0.9348], ["O", 0.6189, 0.4986, 0.2064], ["O", 0.7049, 0.2553, 0.8818], ["Y", 0.9847, 0.5892, 0.6394], ["O", 0.8044, 0.6406, 0.9982], ["O", 0.4333, 0.9044, 0.4116], ["O", 0.8424, 0.4529, 0.5364], ["Y", 0.2524, 0.4665, 0.5553], ["Al", 0.1229, 0.8274, 0.6734], ["O", 0.6173, 0.9686, 0.815], ["O", 0.2304, 0.8933, 0.952], ["Al", 0.4568, 0.6476, 0.6636], ["O", 0.445, 0.6831, 0.5135], ["O", 0.8004, 0.8345, 0.7161]]}, "structure_after_r2scan": {"lattice_angstrom": [[11.419, -0.226, 0.154], [-0.226, 11.198, 0.139], [0.154, 0.139, 11.228]], "sites_fractional": [["O", 0.9871, 0.2705, 0.9127], ["Y", 0.6655, 0.6949, 0.1512], ["Y", 0.3695, 0.7621, 0.006], ["O", 0.263, 0.3841, 0.158], ["O", 0.7655, 0.1835, 0.5158], ["O", 0.9891, 0.273, 0.1724], ["O", 0.5089, 0.0601, 0.5821], ["Al", 0.2254, 0.5361, 0.1188], ["O", 0.7578, 0.8978, 0.9511], ["O", 0.9921, 0.0288, 0.2993], ["O", 0.0889, 0.56, 0.4686], ["O", 0.8226, 0.0788, 0.1037], ["O", 0.8005, 0.5592, 0.7585], ["O", 0.8482, 0.9196, 0.4472], ["O", 0.1216, 0.1769, 0.7184], ["Al", 0.7163, 0.5186, 0.6263], ["Y", 0.4413, 0.9428, 0.7338], ["O", 0.2618, 0.8965, 0.6245], ["O", 0.3646, 0.8552, 0.174], ["Y", 0.3842, 0.7135, 0.3072], ["Al", 0.8905, 0.0839, 0.4478], ["Al", 0.1114, 0.6864, 0.375], ["Al", 0.8148, 0.559, 0.4194], ["Y", 0.6455, 0.3712, 0.0658], ["Al", 0.602, 0.3504, 0.8067], ["O", 0.4588, 0.29, 0.7754], ["Al", 0.316, 0.0255, 0.952], ["Al", 0.5572, 0.9655, 0.4676], ["Al", 0.0771, 0.3215, 0.7794], ["O", 0.872, 0.0781, 0.799], ["O", 0.146, 0.6821, 0.7405], ["O", 0.8113, 0.133, 0.3137], ["O", 0.2274, 0.777, 0.4118], ["O", 0.062, 0.9229, 0.7819], ["O", 0.571, 0.766, 0.0025], ["Al", 0.5898, 0.7024, 0.4781], ["O", 0.5905, 0.002, 0.1129], ["O", 0.3139, 0.2695, 0.5972], ["O", 0.6582, 0.5517, 0.4441], ["Y", 0.0428, 0.4116, 0.3106], ["O", 0.9116, 0.2982, 0.7077], ["Al", 0.688, 0.0875, 0.1928], ["O", 0.4596, 0.3295, 0.0195], ["O", 0.0134, 0.7834, 0.5847], ["Al", 0.8548, 0.9345, 0.0601], ["O", 0.4582, 0.7437, 0.7856], ["O", 0.6015, 0.0651, 0.3455], ["O", 0.3708, 0.5162, 0.7009], ["Al", 0.5682, 0.4623, 0.3471], ["Al", 0.2823, 0.9113, 0.469], ["Al", 0.8554, 0.5318, 0.9041], ["Al", 0.2961, 0.2281, 0.755], ["O", 0.8284, 0.8343, 0.187], ["O", 0.9759, 0.2598, 0.4454], ["O", 0.8383, 0.4147, 0.0124], ["Al", 0.9282, 0.1333, 0.2055], ["O", 0.6651, 0.2411, 0.2046], ["Al", 0.7695, 0.9559, 0.8011], ["Al", 0.8616, 0.8166, 0.5697], ["O", 0.5865, 0.4889, 0.8829], ["O", 0.2037, 0.347, 0.3968], ["Y", 0.5094, 0.252, 0.5832], ["Y", 0.9675, 0.6581, 0.1418], ["O", 0.226, 0.3314, 0.848], ["O", 0.2482, 0.049, 0.4066], ["Al", 0.3273, 0.3608, 0.3029], ["Al", 0.3513, 0.2599, 0.1071], ["O", 0.6479, 0.3774, 0.6587], ["O", 0.1105, 0.4228, 0.6581], ["O", 0.6097, 0.6293, 0.6497], ["O", 0.0028, 0.5153, 0.852], ["O", 0.595, 0.3222, 0.4149], ["Y", 0.6623, 0.6968, 0.8322], ["O", 0.0618, 0.4852, 0.092], ["Al", 0.9196, 0.8863, 0.3104], ["O", 0.3082, 0.1149, 0.0744], ["Y", 0.38, 0.4514, 0.886], ["O", 0.6246, 0.8452, 0.5295], ["O", 0.324, 0.0849, 0.8064], ["Y", 0.4051, 0.0279, 0.2439], ["O", 0.9999, 0.7606, 0.3082], ["O", 0.0008, 0.951, 0.0339], ["O", 0.9891, 0.059, 0.5687], ["Y", 0.1544, 0.1776, 0.5052], ["O", 0.8265, 0.6686, 0.5268], ["Al", 0.9785, 0.3604, 0.0403], ["O", 0.2453, 0.5795, 0.9579], ["O", 0.3952, 0.2338, 0.256], ["Al", 0.869, 0.2964, 0.5591], ["O", 0.4135, 0.4712, 0.3702], ["Al", 0.593, 0.9315, 0.9727], ["O", 0.1526, 0.6035, 0.2455], ["O", 0.4435, 0.9462, 0.9409], ["O", 0.8864, 0.5338, 0.2872], ["O", 0.578, 0.7249, 0.3178], ["O", 0.3662, 0.6123, 0.1395], ["Al", 0.6853, 0.2083, 0.3699], ["Al", 0.0115, 0.06, 0.7218], ["Al", 0.8498, 0.2315, 0.8399], ["Al", 0.1188, 0.6169, 0.882], ["O", 0.0537, 0.7238, 0.9715], ["Al", 0.0826, 0.8766, 0.935], ["O", 0.6212, 0.5035, 0.2028], ["O", 0.7054, 0.2646, 0.8807], ["Y", 0.9912, 0.5765, 0.644], ["O", 0.7989, 0.6439, 0.9967], ["O", 0.4262, 0.9066, 0.4066], ["O", 0.8421, 0.4504, 0.534], ["Y", 0.2609, 0.4729, 0.5508], ["Al", 0.1291, 0.8249, 0.6763], ["O", 0.6194, 0.9704, 0.8106], ["O", 0.231, 0.892, 0.9492], ["Al", 0.454, 0.6445, 0.6666], ["O", 0.4344, 0.6699, 0.514], ["O", 0.8022, 0.8357, 0.7145]]}, "run_times": ["r²SCAN and HSE06 on the channel's crystal in our DFT code (8 atoms): 40 s on 16 vCPUs (AMD EPYC).", "melt and quench of the insulator on the channel with PET-MAD, 10 runs (239 atoms): 1,036 to 1,343 s each on 16 vCPUs (AMD EPYC).", "r²SCAN relaxation of the stack in our DFT code, 10 runs (239 atoms): 140 to 410 s each on 16 vCPUs (AMD EPYC, Intel Xeon).", "melt, quench and vibrations of the glass with PET-MAD, on its energy's gradient, 6 runs (115 atoms): 2,266 to 3,329 s each on 4 vCPUs (AMD EPYC, Intel Xeon).", "r²SCAN relaxation of the glass in our DFT code, 6 runs (115 atoms): 130 to 375 s each on 16 vCPUs (Intel Xeon).", "levels of the glass in our DFT code, once with HSE06 and twice with dielectric-dependent PBE0, 6 runs (115 atoms): 246 to 623 s each on 16 vCPUs (Intel Xeon)."]}